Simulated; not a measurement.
{"formula": "RbCdInBi2", "space_group": "I-4m2", "property": "band gap", "method": {"name": "HSE06, without phonons or spin–orbit coupling, but for the values that name the coupling", "program": "dft", "known_error": "In our tests HSE06 closed several narrow gaps, of up to 0.3 eV, and an optical one of 0.75 eV. A zero can also be false where the real crystal has a lower symmetry."}, "structure": {"cell": {"a": 4.731, "c": 15.311}, "sites": [["Rb", "2a", 0, 0, 0], ["Cd", "2c", 0, 0.5, 0.25], ["In", "2d", 0, 0.5, 0.75], ["Bi", "4e", 0, 0, 0.3727]], "relaxed_in": "r²SCAN+rVV10", "starting_structure": "a calculated one from the Alexandria database"}, "values": {"band_gap_eV": 0.0, "band_gap_with_spin_orbit_eV": 0.0}, "ground_state": {"method": "r²SCAN+rVV10", "program": "dft", "energy_above_hull_meV_per_atom": 0, "band_gap_eV": 0.0, "band_gap_with_spin_orbit_eV": 0.0, "magnetic_order": "none"}, "notes_on_the_results": {"notes": ["The valence and conduction bands overlap, by at least 0.32 eV.", "When HSE06 is made self-consistent with spin–orbit coupling, any gap is still under 0.05 eV.", "The remaining notes are on the crystal's structure and ground state.", "Spin–orbit coupling takes the ground state's density of states at the Fermi level from 0.21 to 0.13 per eV per atom."]}, "run_times": {"this_property": ["HSE06 single point with band energies (5 atoms, 147 k-points, bands at 7 k-points): 47 s on 16 vCPUs (Intel Xeon).", "HSE06+SOC single point with band energies (5 atoms, 147 k-points, bands at 4 k-points): 4.8 min on 16 vCPUs (Intel Xeon).", "Together these used 90 vCPU-minutes."]}}